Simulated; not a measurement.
{"formula": "NaF", "space_group": "Fm-3m", "property": "sound speeds, the Debye temperature, and rough estimates of the thermal conductivity", "method": {"name": "Christoffel's equation for sound, starting from the crystal as relaxed in PBEsol", "program": "dft", "run_in": "PBEsol", "by_quantity": ["Debye temperature, longitudinal speed of sound, transverse speed of sound: PBEsol, from the elastic constants"], "in_general": "The elastic constants, from strained cells in the ground state's own method, give the speeds and the Debye temperature. Cahill's model gives the conductivity of a glass, and Slack's formula a rough one for the crystal, with no scattering calculated and the anharmonicity guessed from Poisson's ratio. In our test on 51 measured crystals, with r²SCAN's elastic constants, Slack's was typically off by a factor of 2.6, either way. The ground state's own program gives the stresses. Our own scripts fit the elastic constants to them, and apply the published formulas."}, "structure": {"cell": {"a": 4.628}, "sites": [["Na", "4a", 0, 0, 0], ["F", "4b", 0.5, 0.5, 0.5]], "relaxed_in": "PBEsol", "starting_structure": "a measured one from the Crystallography Open Database"}, "values": {"longitudinal_sound_speed_of_a_polycrystal_in_km/s": 5.69, "shear_sound_speed_of_a_polycrystal_in_km/s": 3.36, "Debye_mean_of_the_sound_speeds_in_km/s": 3.71, "highest_sound_speed_in_any_direction_in_km/s": 6.02, "lowest_sound_speed_in_any_direction_in_km/s": 3.11, "acoustic_impedance_of_a_polycrystal_in_MRayl": 16.0, "Debye_temperature_from_the_elastic_constants_in_K": 477, "least_lattice_thermal_conductivity_at_300_K_by_Cahill's_model_in_W/(m_K)": 1.11, "lattice_thermal_conductivity_at_300_K_by_Slack's_formula_in_W/(m_K)": 17.8}, "notes_on_the_results": {"notes": ["Sound, from the elastic constants by the DFT code's PBEsol: in a polycrystal 5.69 km/s lengthwise and 3.36 in shear, from a bulk modulus of 48.7 GPa, a shear modulus of 31.7 GPa and a density of 2.81 g/cm³. Its acoustic impedance is 16.0 MRayl.", "The three waves' speeds in km/s are 6.02, 3.11 and 3.11 along a. Over all directions they range from 3.11 to 6.02.", "Debye temperature: 477 K, from a mean speed of 3.71 km/s, which is over the single crystal's directions and weights the slowest waves most.", "Cahill's model gives 1.11 W/(m K) at 300 K for the conductivity that its lattice would have as a glass, which is roughly the least that it could have.", "Slack's formula gives 18 W/(m K) at 300 K, for 2 atoms in the primitive cell and a Grüneisen parameter of 1.42, which is only guessed from Poisson's ratio, 0.23. No scattering of phonons was calculated."]}, "run_times": {"this_calculation": ["PBEsol relaxation in a fixed cell for the elastic constants, 2 runs (2 atoms, 9×9×9 k-mesh, 1 step): 1 to 3 s each on 4 vCPUs (Intel Xeon)."]}}